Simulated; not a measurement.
{"formula": "CaV4O8", "space_group": "Cm", "property": "orbital make-up of the electronic states", "method": {"name": "r²SCAN+U (U = 1 eV on V), with Löwdin's projections of the states", "program": "our DFT code", "known_error": "In our tests on eleven compounds of Cr to Ni, VASP's U, which acts on other orbitals than our DFT code's, gave the d states 1 to 9 points more of the valence edge, in one made the lowest empty state another band's, and moved the d states' centre up by up to 0.4 eV and the anion's p down by up to 0.6 in the five where those were compared, while another choice of orbitals often changes a share by 10 to 60% of itself."}, "notes": ["Our DFT code projects the states on free atoms' orbitals, made orthogonal by Löwdin's method, and our own script averages over energy, so counts and shares are approximate.", "A shell's centre is the mean energy of the middle 80% of its filled states, over all its element's atoms, and its marks are the means around their 10% and 90% points. Its count includes its share of the bonds, so a formally empty shell has one too.", "What a shell has below the lowest energy that is counted, as in the 2s bands of N, O and F, is left out, so its count can be short.", "Energies are from the valence-band top, and states are counted down to −12 eV. A shell may have gaps between its marks, so its centre is a mean and needn't be a level. Weight in a distant band can pull a mark far out, and the centre too.", "The U lowers the filled states of the shell that it acts on and raises the empty ones, so these figures depend on its size.", "The shares of the highest filled and the lowest empty state are means over any states that are degenerate with them. Those within 0.3 eV can differ, since a flatter band nearby can outweigh that state.", "The rest of the states lies in shells that aren't named, such as most elements' outer s, or in no orbital, as between the atoms. Most metals' empty p shells aren't projected on, so their neighbours' counts and shares take in part of that weight.", "The empty d shell of Ca is projected on for the shares, and not for the counts.", "The d shell of Ca is wide enough to take in part of the neighbours' states, so its weight in the filled states can be too high.", "The remaining notes are on the crystal's structure and ground state.", "In our tests on oxides, the gap in r²SCAN with a U missed measured ones by 0.5 eV on average, and was about as often too wide as too narrow.", "r²SCAN+U can choose the wrong magnetic order, or give one to a crystal that really has none."], "caution": "The crystal's structure or ground state is in some doubt; see the notes after the results.", "structure": {"cell": {"a": 13.372, "b": 3.05, "c": 9.627, "beta": 132.2}, "sites": [["Ca", "2a", 0, 0, 0], ["V", "2a", 0.0711, 0, 0.7315], ["V", "2a", 0.2614, 0, 0.4063], ["V", "2a", 0.576, 0, 0.421], ["V", "2a", 0.7708, 0, 0.0886], ["O", "2a", 0.2099, 0, 0.5372], ["O", "2a", 0.2714, 0, 0.9575], ["O", "2a", 0.2433, 0, 0.1955], ["O", "2a", 0.5843, 0, 0.6204], ["O", "2a", 0.5657, 0, 0.8818], ["O", "2a", 0.6105, 0, 0.247], ["O", "2a", 0.8758, 0, 0.529], ["O", "2a", 0.9507, 0, 0.282]], "relaxed_in": "r²SCAN+U (U = 1 eV on V)", "starting_structure": "a calculated one from the Materials Project"}, "values": {"filled_shells": {"V 3d": {"electrons_per_atom": 3.0, "centre_eV": -3.32, "lower_mark_eV": -6.4, "upper_mark_eV": -0.3}, "O 2p": {"electrons_per_atom": 5.0, "centre_eV": -4.53, "lower_mark_eV": -6.4, "upper_mark_eV": -2.8}}, "shares_within_0.3_eV_of_the_valence_band_top_percent": {"V 3d": 83, "O 2p": 15, "the rest": 2}, "shares_within_0.3_eV_of_the_conduction_band_bottom_percent": {"V 3d": 82, "O 2p": 15, "the rest": 2}, "shares_of_the_highest_filled_state_percent": {"V 3d": 81, "O 2p": 16, "the rest": 2}, "shares_of_the_lowest_empty_state_percent": {"V 3d": 95, "O 2p": 4}}, "ground_state": {"method": "r²SCAN+U", "program": "our DFT code", "energy_above_hull_meV_per_atom": 99, "magnetic_order": "antiferromagnetic", "kind_of_order_is_decided_in_this_method": false}, "notes_on_the_results": {"notes": ["The remaining notes are on the crystal's structure and ground state.", "The crystal's relaxation moved far from the starting structure.", "The electrons with a U may settle in several states, and this is the lowest that a search found in this cell."]}, "run_times": {"this_property": ["Our DFT code, r²SCAN+U single point with density of states, 2 runs (26 atoms, 300 k-points, 1,444-point k-mesh for the density of states, spin-polarised): 3.3 to 10 min each on 16 vCPUs.", "Of these, the runs added for the analysis of the shells (methods run: r²SCAN+U) used 53 vCPU-minutes.", "Of these, the runs added for the analysis of the band edges (methods run: r²SCAN+U) used 2.8 vCPU-hours.", "A calculation may also rest on runs that weren't added for it."]}}